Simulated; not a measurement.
{"formula": "Sr2CaIrO6", "space_group": "Fm-3m", "property": "Bader charges", "method": {"name": "r²SCAN, with Bader's analysis of the density", "program": "our DFT code", "known_error": "In our tests on over 100 crystals, our DFT code's and VASP's mean charges of an element differed by 0.01 e in the median, and by about 0.3 e at most, in perchlorates, where our DFT code's match a calculation with all the electrons."}, "notes": ["A Bader charge is not an oxidation state: in a salt it's usually smaller, and in an alloy it also counts how the atoms share the space.", "Our own script averages the atoms' charges, and gives any maximum of the density on a bond between two like atoms of a non-metal or metalloid to those atoms.", "The values leave out spin–orbit coupling.", "The remaining notes are on the crystal's structure and ground state.", "The magnetic orders were compared without spin–orbit coupling, which is strong on Ir, and can change which is lowest.", "r²SCAN can choose the wrong magnetic order, or give one to a crystal that really has none."], "caution": "The crystal's structure or ground state is in some doubt; see the notes after the results.", "structure": {"cell": {"a": 8.22}, "sites": [["Sr", "8c", 0.25, 0.25, 0.25], ["Ca", "4a", 0, 0, 0], ["Ir", "4b", 0.5, 0.5, 0.5], ["O", "24e", 0.2678, 0, 0]], "relaxed_in": "r²SCAN", "starting_structure": "a calculated one from the Open Quantum Materials Database"}, "values": {"mean_charges_e": {"Sr": 1.66, "Ca": 1.54, "Ir": 2.34, "O": -1.2}, "mean_basin_volumes_Å3": {"Sr": 17.7, "Ca": 10.2, "Ir": 10.0, "O": 13.9}}, "ground_state": {"method": "r²SCAN", "program": "our DFT code", "energy_above_hull_meV_per_atom": 49, "magnetic_order": "antiferromagnetic"}, "notes_on_the_results": {"notes": ["The remaining notes are on the crystal's structure and ground state.", "The crystal lies 49 meV per atom above another structure of this formula, one from the Materials Project in space group P2_1/c.", "Without a U, the gap in r²SCAN of a compound with moments on an open d shell can be several times too narrow."]}, "run_times": {"this_property": ["Our DFT code, r²SCAN single point with Bader charges (20 atoms, 150 k-points, spin-polarised): 26 s on 16 vCPUs (Intel Xeon)."]}}